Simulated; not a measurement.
{"formula": "La2Zn2O5", "space_group": "Pnma", "property": "refractive index and optical absorption", "method": {"name": "r²SCAN by independent particles, moved to HSE06's gap, without excitons, local fields, phonons or spin–orbit coupling", "program": "dft", "known_error": "In our tests on 54 crystals with direct gaps over 1.2 eV, it missed the refractive index measured below the gap by 3% on average, while Abbe numbers were about a quarter too high, and absorption near the edge was often only half the measured."}, "notes": ["r²SCAN misplaces the f levels of La, so the transitions from or to them are unreliable.", "The onsets share the error of HSE06's gap. In our tests on 31 oxides and halides of Zn, Cd, Ga, In, Ge, Sn or Sb, HSE06's gap was nearly always narrower than the measured one, by 0.55 eV on average.", "The remaining notes are on the crystal's structure and ground state.", "The gap of an oxide of Zn, Cd, In or tetravalent Sn in r²SCAN is often half the real one."], "values": {"refractive_index_at_long_wavelengths": 2.02, "electronic_permittivity": 4.07, "refractive_index_at_589_nm": 2.06, "refractive_index_at_589_nm_by_polarisation": {"along a": 2.04, "along b": 2.08, "along c": 2.05}, "birefringence_at_long_wavelengths": 0.033, "birefringence_at_589_nm": 0.035, "abbe_number": 36, "onset_of_direct_absorption_at_1_per_μm_eV": 4.99, "onset_above_band_gap_eV": 1.59, "onset_of_direct_absorption_at_10_per_μm_eV": 5.48, "direct_absorption_at_589_nm_per_μm": 0, "efficiency_of_an_ideal_solar_cell_0.5_μm_thick_by_direct_absorption_percent": 0.0}, "structure": {"cell": {"a": 5.544, "b": 15.869, "c": 5.682}, "sites": [["La", "8d", 0.0288, 0.1133, 0.4882], ["Zn", "4a", 0, 0, 0], ["Zn", "4c", 0.044, 0.25, 0.9486], ["O", "4c", 0.3992, 0.25, 0.8777], ["O", "8d", 0.0353, 0.6415, 0.919], ["O", "8d", 0.2856, 0.0174, 0.7878]], "relaxed_in": "r²SCAN", "starting_structure": "a calculated one from the Materials Project"}, "ground_state": {"method": "r²SCAN", "program": "dft", "energy_above_hull_meV_per_atom": 52, "magnetic_order": "none"}, "notes_on_the_results": {"notes": ["Every transition is moved up by 1.13 eV, which makes the least direct gap 3.40 eV, as in HSE06. That is also its band gap.", "The transition across r²SCAN's least direct gap, at Γ, is forbidden or nearly so: its Kane energy 2|p|²/m is under 0.01 eV. The first transition at that point whose mean Kane energy is 1 eV or more lies 1.64 eV higher.", "Direct absorption that is under 1 per μm, but can still matter in a thick piece, begins at the least direct gap of 3.40 eV.", "Some polarisation reaches 1 per μm at 4.87 eV, and at 5.16 eV all of them do, a spread of 0.28 eV. By axis, it is first reached at 4.97 eV along a, 5.16 eV along b and 4.87 eV along c.", "Up to 10 eV, the mean ε₂, smoothed by 0.1 eV, has a peak of 5.2 at 7.7 eV."]}, "run_times": {"this_property": ["HSE06 single point with band energies (36 atoms, 18 k-points, bands at 1 k-point): 27 s on 16 vCPUs (AMD EPYC).", "r²SCAN single point with independent-particle optics (36 atoms, 32 k-points, 16-point k-mesh for the optics, 355 bands, k·p interpolation between the k-points): 4.5 min on 4 vCPUs (AMD EPYC).", "r²SCAN single point with independent-particle optics (36 atoms, 32 k-points, 1 k-point for the optics, 147 empty bands): 77 s on 4 vCPUs (AMD EPYC).", "Together these used 30 vCPU-minutes."]}}